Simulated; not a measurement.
{"formula": "IrPd3Pt12", "space_group": "P4/mmm", "property": "orbital make-up of the electronic states", "method": {"name": "r²SCAN, with Löwdin's projections of the states", "program": "our DFT code", "known_error": "In our tests on 61 crystals, our DFT code and VASP agreed within 0.05 eV on a centre and 1 point on a share nine times in ten, but another choice of orbitals often changes a share by 10 to 60% of itself, and typically moves a centre by 0.1 eV, or by 0.3 for an early metal's d and 0.7 for a metal's p."}, "notes": ["Our DFT code projects the states on free atoms' orbitals, made orthogonal by Löwdin's method, and our own script averages over energy, so counts and shares are approximate.", "A shell's centre is the mean energy of the middle 80% of its filled states, over all its element's atoms, and its marks are the means around their 10% and 90% points. Its count includes its share of the bonds, so a formally empty shell has one too.", "Energies are from the Fermi level, and states are counted down to −12 eV. A shell may have gaps between its marks, so its centre is a mean and needn't be a level. Weight in a distant band can pull a mark far out, and the centre too.", "Densities of states are of both spins, and are converged to about 5%, except beside narrow peaks and in dips. Those at the Fermi level are averaged over about 0.1 eV, so beside a steep edge they take in its tail.", "The rest of the states lies in shells that aren't named, such as most elements' outer s, or in no orbital, as between the atoms. Most metals' empty p shells aren't projected on, so their neighbours' counts and shares take in part of that weight.", "These states are calculated without spin–orbit coupling, which would split Ir 5d and Pt 5d."], "values": {"filled_shells": {"Ir 5d": {"electrons_per_atom": 7.9, "centre_eV": -3.31, "lower_mark_eV": -6.4, "upper_mark_eV": -0.5}, "Pd 4d": {"electrons_per_atom": 9.2, "centre_eV": -2.84, "lower_mark_eV": -5.6, "upper_mark_eV": -0.5}, "Pt 5d": {"electrons_per_atom": 8.9, "centre_eV": -3.42, "lower_mark_eV": -6.1, "upper_mark_eV": -0.6}}, "states_at_the_fermi_level_per_eV_per_atom": 1.81, "mean_states_per_eV_per_atom_in_ranges_from_the_fermi_level": {"−1.5 to 0 eV": 1.33, "−0.3 to 0 eV": 1.77, "0 to 0.3 eV": 1.36, "0 to 1.5 eV": 0.59}, "shares_at_the_fermi_level_percent": {"Pt 5d": 71, "Pd 4d": 17, "Ir 5d": 9, "the rest": 3}, "states_at_the_fermi_level_per_eV_per_atom_of_its_element": {"Ir 5d": 2.49, "Pd 4d": 1.67, "Pt 5d": 1.71}}, "structure": {"cell": {"a": 3.926, "c": 15.697}, "sites": [["Ir", "1a", 0, 0, 0], ["Pd", "1b", 0, 0, 0.5], ["Pd", "2g", 0, 0, 0.2476], ["Pt", "1c", 0.5, 0.5, 0], ["Pt", "1d", 0.5, 0.5, 0.5], ["Pt", "2h", 0.5, 0.5, 0.2501], ["Pt", "4i", 0, 0.5, 0.1231], ["Pt", "4i", 0, 0.5, 0.3745]], "relaxed_in": "r²SCAN", "starting_structure": "a calculated one from the Alexandria database"}, "ground_state": {"method": "r²SCAN", "program": "our DFT code", "energy_above_hull_meV_per_atom": 21, "magnetic_order": "none"}, "notes_on_the_results": {"notes": ["Within 1.5 eV of the Fermi level the density of states, per eV and atom and averaged over about 0.1 eV, is highest (1.81) at the Fermi level. Within 1.5 eV of the Fermi level it is lowest (0.19) at +1.00 eV."]}, "run_times": {"this_property": ["Our DFT code, r²SCAN single point with density of states (16 atoms, 243 k-points, 1,445-point k-mesh for the density of states): 35 s on 16 vCPUs (Intel Xeon)."]}}